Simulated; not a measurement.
{"formula": "KCu2H3", "space_group": "Cmcm", "property": "Bader charges", "method": {"name": "r²SCAN, with Bader's analysis of the density", "program": "our DFT code", "known_error": "In our tests on over 100 crystals, our DFT code's and VASP's mean charges of an element differed by 0.01 e in the median, and by about 0.3 e at most, in perchlorates, where our DFT code's match a calculation with all the electrons."}, "notes": ["Sites are numbered by element in the order of the structure's list, and are given only where an element's atoms differ by 0.05 e or more.", "A Bader charge is not an oxidation state: in a salt it's usually smaller, and in an alloy it also counts how the atoms share the space.", "Our own script averages the atoms' charges, and gives any maximum of the density on a bond between two like atoms of a non-metal or metalloid to those atoms.", "The remaining notes are on the crystal's structure and ground state.", "The gap in r²SCAN is typically 20 to 30% too narrow, by our tests."], "structure": {"cell": {"a": 7.655, "b": 9.687, "c": 4.672}, "sites": [["K", "4c", 0, 0.1868, 0.25], ["Cu", "8e", 0.3398, 0, 0], ["H", "4c", 0, 0.5761, 0.25], ["H", "8g", 0.2269, 0.9161, 0.25]], "relaxed_in": "r²SCAN", "starting_structure": "a calculated one, made by putting other elements into a structure from the Materials Project or the Crystallography Open Database and relaxing it with the learned potential PET-OMat"}, "values": {"mean_charges_e": {"K": 0.81, "Cu": 0.21, "H": -0.41}, "charges_of_unlike_sites_e": {"H1": -0.36, "H2": -0.43}, "mean_basin_volumes_Å3": {"K": 22.7, "Cu": 16.6, "H": 10.2}}, "ground_state": {"method": "r²SCAN", "program": "our DFT code", "energy_above_hull_meV_per_atom": 44, "magnetic_order": "none"}, "run_times": {"this_property": ["Our DFT code, r²SCAN single point with Bader charges (12 atoms, 200 k-points): 25 s on 4 vCPUs (Intel Xeon)."]}}